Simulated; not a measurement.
{"formula": "Sc2In3UTe6", "space_group": "C2/m", "property": "electric field gradients and quadrupole couplings", "method": {"name": "r²SCAN+rVV10", "program": "dft", "known_error": "In our tests on 74 crystals, none a known magnet or with a U, 83 quadrupole couplings lay typically 10% from the measured ones, but small ones can be far off, and in four salts with nearly degenerate d orbitals Fe's Mössbauer splittings were mostly 1.6 to 3 times too large."}, "notes": ["The gradients are for atoms at rest. Vzz is the tensor's principal value of largest size. A coupling is the size of eQVzz/h, for the isotope's tabulated quadrupole moment Q (Stone, IAEA, INDC(NDS)-0833, 2021). A site's number counts its element's sites in the structure's order.", "Spin–orbit coupling is left out, which can move the gradients at and beside In, U and Te. In our tests it moved some heavy elements' by next to nothing, and Bi's in Bi₂Se₃ by over half.", "The gradients are those of the magnetic state, whose order, uneven filling of the orbitals or slight distortion can give a site a gradient or an asymmetry that the structure's symmetry forbids. Where it makes a site's atoms differ, the largest is given. An NQR line leaves out the hyperfine field of that order, which would split it.", "The remaining notes are on the crystal's structure and ground state.", "A partly filled 5f shell has several states in r²SCAN, and a calculation can end in one that is up to 0.1 eV per atom above the lowest, with another gap and another ranking of the magnetic orders. In our tests, r²SCAN's volumes for metals with moments on uranium ran from 4% too small to 7% too large.", "DFT can miss strong correlation in the 5f bands of uranium, so the real states at the Fermi level may be quite different.", "r²SCAN+rVV10 can give a metal moments that are too large, or that the real one lacks, and can choose the wrong order."], "caution": "Some of these results are doubtful; see the notes after them.", "values": {"sites": {"Sc": {"Vzz_1e21_V_per_m2": -0.52, "asymmetry": 0.72, "isotope": "45Sc", "quadrupole_coupling_size_MHz": 2.75, "highest_NQR_line_MHz": 0.558}, "In1": {"Vzz_1e21_V_per_m2": -3.03, "asymmetry": 0.17, "Vzz_axis": "towards a neighbouring Te", "isotope": "115In", "quadrupole_coupling_size_MHz": 56.5, "highest_NQR_line_MHz": 9.4}, "In2": {"Vzz_1e21_V_per_m2": -1.6, "asymmetry": 0.85, "Vzz_axis": "at 40° to its shortest bond (to Te)", "isotope": "115In", "quadrupole_coupling_size_MHz": 29.9, "highest_NQR_line_MHz": 4.68}, "U": {"Vzz_1e21_V_per_m2": null}, "Te1": {"Vzz_1e21_V_per_m2": 5.92, "asymmetry": 0.88}, "Te2": {"Vzz_1e21_V_per_m2": 6.2, "asymmetry": 0.83}}}, "structure": {"cell": {"a": 7.446, "b": 12.851, "c": 8.345, "beta": 107.23}, "sites": [["Sc", "4g", 0, 0.1676, 0], ["In", "2c", 0, 0, 0.5], ["In", "4h", 0, 0.34, 0.5], ["U", "2b", 0, 0.5, 0], ["Te", "4i", 0.2184, 0, 0.2115], ["Te", "8j", 0.2485, 0.3245, 0.2186]], "relaxed_in": "r²SCAN+rVV10", "starting_structure": "a calculated one from the Alexandria database"}, "ground_state": {"method": "r²SCAN+rVV10", "program": "dft", "energy_above_hull_meV_per_atom": 50, "magnetic_order": "ferromagnetic", "kind_of_order_is_decided_in_this_method": false}, "notes_on_the_results": {"notes": ["In 10²¹ V/m², Vzz comes out as −2.8 (asymmetry 0.61) at U. That isn't given as a value, since the f shell may be partly filled, and this calculation can't be relied on for which of its orbitals are filled.", "By Löwdin's projections, In1's p orbital along the axis of Vzz holds 0.42 electrons, and the two across it 0.36 each on average; In2's p orbital along the axis of Vzz holds 0.41 electrons, and the two across it 0.36 each on average. These counts move charge from anions to cations, so they compare only between sites with like neighbours, and to about 0.03 electron. In our tests an imbalance of under 0.2 electron followed the gradient poorly.", "At Sc, Te1 and Te2, a coarser mesh of k-points may change the gradient by up to a quarter, or by 0.04 × 10²¹ V/m² where it is small.", "Where the asymmetry is near 1, Vzz's sign and axis say little.", "The remaining notes are on the crystal's structure and ground state.", "The ground state's moments on uranium are the spins alone, without the orbital moments that spin–orbit coupling brings. The real moments on uranium, and their order, may be quite different, and in many such metals they vanish.", "The magnetic order is undecided, since the lowest states are too close to rank with confidence.", "The ground state's bands, in r²SCAN+rVV10, touch or overlap only slightly, and that functional can close a real gap."]}, "run_times": {"this_property": ["r²SCAN+rVV10 single point with electric field gradients, with its SCF unconverged (24 atoms, 280 k-points, spin-polarised): 60 min on 32 vCPUs (Intel Xeon).", "r²SCAN+rVV10 single point with electric field gradients, with its SCF unconverged (24 atoms, 120 k-points, spin-polarised): 40 min on 16 vCPUs (Intel Xeon).", "r²SCAN+rVV10 single point with electric field gradients, 2 runs (24 atoms, spin-polarised): 38 min (120 k-points) and 67 min (280 k-points) on 32 vCPUs (Intel Xeon).", "r²SCAN+rVV10 single point, with its SCF unconverged (24 atoms, 120 k-points, spin-polarised): 50 min on 16 vCPUs (Intel Xeon).", "r²SCAN+rVV10 single point (24 atoms, 120 k-points, spin-polarised): 64 min on 32 vCPUs (Intel Xeon).", "Together these used 146 vCPU-hours."]}}